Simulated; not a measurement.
{"formula": "Eu2Zn2As3", "space_group": "C2/m", "property": "Mössbauer parameters", "of": {"nucleus": "151Eu"}, "method": {"name": "r²SCAN", "program": "dft", "known_error": "In our tests its isomer shifts missed 26 measured ones by 1.3 mm/s on average, of a range of 14."}, "notes": ["The parameters are for atoms at rest. Velocities are for the γ ray of 21.54 keV. The coupling is eQVzz, for the ground level's tabulated quadrupole moment Q of +903 mb (Stone, IAEA, INDC(NDS)-0833, 2021). A site's number counts its element's sites in the structure's order.", "The isomer shift is against EuF₃, from the density at the nucleus by a straight line that is fitted to the measured shifts of 26 sites. It spreads the shifts of Eu(II) about half as widely again as they are measured. For Eu(III) it has held only in oxides and a fluoride. Beside Cl and Br, r²SCAN left that ion partly divalent, and its shift 4 mm/s too low. We haven't compared this nucleus's calculated couplings with measured ones.", "Spin–orbit coupling is left out, which can move the gradients at and beside Eu. In our tests it moved some heavy elements' by next to nothing, and Bi's in Bi₂Se₃ by over half.", "The gradients are those of the magnetic state, whose order, uneven filling of the orbitals or slight distortion can give a site a gradient or an asymmetry that the structure's symmetry forbids.", "In a metal, Eu that is really trivalent or of intermediate valence can come out too nearly divalent, with a shift that is several mm/s too low.", "The remaining notes are on the crystal's structure and ground state.", "r²SCAN can make the volume of a compound of divalent Eu 5% too small.", "r²SCAN can choose the wrong magnetic order in a metal."], "caution": "The crystal's structure or ground state is in some doubt; see the notes after the results.", "structure": {"cell": {"a": 15.82, "b": 4.223, "c": 11.816, "beta": 126.1}, "sites": [["Eu", "4i", 0.1037, 0, 0.4488], ["Eu", "4i", 0.233, 0, 0.836], ["Zn", "4i", 0.0901, 0, 0.1547], ["Zn", "4i", 0.4571, 0, 0.1845], ["As", "4i", 0.1122, 0, 0.961], ["As", "4i", 0.3458, 0, 0.6979], ["As", "4i", 0.4198, 0, 0.3704]], "relaxed_in": "r²SCAN", "starting_structure": "a measured one from the Crystallography Open Database"}, "values": {"sites": {"Eu1": {"isomer_shift_mm_per_s": -10.9, "quadrupole_coupling_mm_per_s": 5.61, "Vzz_1e21_V_per_m2": 4.47, "asymmetry": 0.46, "Vzz_axis": "at 75° to its shortest bond (to As)"}, "Eu2": {"isomer_shift_mm_per_s": -9.6, "quadrupole_coupling_mm_per_s": 4.85, "Vzz_1e21_V_per_m2": 3.86, "asymmetry": 0.71, "Vzz_axis": "along b"}}, "mean_isomer_shift_mm_per_s": -10.3}, "ground_state": {"method": "r²SCAN", "program": "dft", "energy_above_hull_meV_per_atom": 4, "magnetic_order": "ferromagnetic", "kind_of_order_is_decided_in_this_method": false}, "notes_on_the_results": {"notes": ["No hyperfine field is given, since in our tests at Eu and Gd its contact part was 3 to 8 times the whole measured field.", "The remaining notes are on the crystal's structure and ground state.", "The magnetic order is undecided, since the lowest states are too close to rank with confidence.", "r²SCAN puts europium's filled 4f states too high, which often closes a gap, and then makes its magnetic order unreliable. In that functional the crystal's electrons nearly fill whole bands, so the real one may well be a semiconductor."]}, "run_times": {"this_property": ["r²SCAN single point with electric field gradients, 2 runs (14 atoms, spin-polarised): 83 s (300 k-points) and 2.6 min (640 k-points) on 16 vCPUs (AMD EPYC)."]}}